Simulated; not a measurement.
{"formula": "La3RuAl3Si2", "space_group": "P-62m", "property": "orbital make-up of the electronic states", "method": {"name": "r²SCAN, with Löwdin's projections of the states", "program": "our DFT code", "known_error": "In our tests on 61 crystals, our DFT code and VASP agreed within 0.05 eV on a centre and 1 point on a share nine times in ten, but another choice of orbitals often changes a share by 10 to 60% of itself, and typically moves a centre by 0.1 eV, or by 0.3 for an early metal's d and 0.7 for a metal's p."}, "notes": ["Our DFT code projects the states on free atoms' orbitals, made orthogonal by Löwdin's method, and our own script averages over energy, so counts and shares are approximate.", "A shell's centre is the mean energy of the middle 80% of its filled states, over all its element's atoms, and its marks are the means around their 10% and 90% points. Its count includes its share of the bonds, so a formally empty shell has one too.", "Energies are from the Fermi level, and states are counted down to −12 eV, or −17 for La 5d, Al 3p and Si 3p. A shell may have gaps between its marks, so its centre is a mean and needn't be a level. Weight in a distant band can pull a mark far out, and the centre too.", "Densities of states are of both spins, and are converged to about 5%, except beside narrow peaks and in dips. Those at the Fermi level are averaged over about 0.1 eV, so beside a steep edge they take in its tail.", "The rest of the states lies in shells that aren't named, such as most elements' outer s, or in no orbital, as between the atoms. Most metals' empty p shells aren't projected on, so their neighbours' counts and shares take in part of that weight.", "The d shell of La is wide enough to take in part of the neighbours' states, so its weight in the filled states and at the Fermi level can be too high.", "The f shell of La is empty in the free atom, so its count is mixed in from other states, and its weight in the filled states and at the Fermi level depends much on the projection."], "values": {"filled_shells": {"La 5d": {"electrons_per_atom": 2.3, "centre_eV": -2.41, "lower_mark_eV": -6.6, "upper_mark_eV": -0.4}, "La 4f": {"electrons_per_atom": 0.2, "centre_eV": -1.68, "lower_mark_eV": -4.2, "upper_mark_eV": -0.4}, "Ru 4d": {"electrons_per_atom": 7.4, "centre_eV": -1.97, "lower_mark_eV": -3.5, "upper_mark_eV": -0.9}, "Al 3p": {"electrons_per_atom": 2.0, "centre_eV": -2.99, "lower_mark_eV": -7.9, "upper_mark_eV": -0.6}, "Si 3p": {"electrons_per_atom": 2.9, "centre_eV": -2.2, "lower_mark_eV": -5.6, "upper_mark_eV": -0.9}}, "states_at_the_fermi_level_per_eV_per_atom": 0.5, "mean_states_per_eV_per_atom_in_ranges_from_the_fermi_level": {"−1.5 to 0 eV": 0.65, "−0.3 to 0 eV": 0.53, "0 to 0.3 eV": 0.4, "0 to 1.5 eV": 0.46}, "shares_at_the_fermi_level_percent": {"La 5d": 45, "Al 3p": 20, "Ru 4d": 15, "Si 3p": 6, "La 4f": 3, "the rest": 11}, "states_at_the_fermi_level_per_eV_per_atom_of_its_element": {"La 5d": 0.68, "La 4f": 0.051, "Ru 4d": 0.66, "Al 3p": 0.3, "Si 3p": 0.13}}, "structure": {"cell": {"a": 7.182, "c": 4.451}, "sites": [["La", "3f", 0.4093, 0, 0], ["Ru", "1a", 0, 0, 0], ["Al", "3g", 0.7785, 0, 0.5], ["Si", "2d", "1/3", "2/3", 0.5]], "relaxed_in": "r²SCAN", "starting_structure": "a calculated one from the Alexandria database"}, "ground_state": {"method": "r²SCAN", "program": "our DFT code", "energy_above_hull_meV_per_atom": 58, "magnetic_order": "none"}, "notes_on_the_results": {"notes": ["Within 1.5 eV of the Fermi level the density of states, per eV and atom and averaged over about 0.1 eV, is highest (1.30) at −1.45 eV. It stays above half of that from −2.88 to −1.07 eV, which reaches beyond those 1.5 eV. Within 1.5 eV of the Fermi level it is lowest (0.34) at +0.40 eV."]}, "run_times": {"this_property": ["Our DFT code, r²SCAN single point with density of states (9 atoms, 288 k-points, 1,815-point k-mesh for the density of states): 22 s on 16 vCPUs (AMD EPYC)."]}}